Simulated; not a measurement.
{"formula": "ScTa2Al4", "space_group": "I4/mmm", "property": "Bader charges", "method": {"name": "r²SCAN, with Bader's analysis of the density", "program": "our DFT code", "known_error": "In our tests on over 100 crystals, our DFT code's and VASP's mean charges of an element differed by 0.01 e in the median, and by about 0.3 e at most, in perchlorates, where our DFT code's match a calculation with all the electrons."}, "notes": ["A Bader charge is not an oxidation state: in a salt it's usually smaller, and in an alloy it also counts how the atoms share the space.", "Our own script averages the atoms' charges, and gives any maximum of the density on a bond between two like atoms of a non-metal or metalloid to those atoms.", "Electrons between the atoms, as in an electride, count as an atom's unless the density has a maximum there.", "The values leave out spin–orbit coupling."], "structure": {"cell": {"a": 6.749, "c": 5.422}, "sites": [["Sc", "2a", 0, 0, 0], ["Ta", "4d", 0, 0.5, 0.25], ["Al", "8h", 0.3033, 0.3033, 0]], "relaxed_in": "r²SCAN", "starting_structure": "a calculated one from the Alexandria database"}, "values": {"mean_charges_e": {"Sc": 1.51, "Ta": -0.32, "Al": -0.22}, "mean_basin_volumes_Å3": {"Sc": 12.3, "Ta": 20.9, "Al": 17.3}}, "ground_state": {"method": "r²SCAN", "program": "our DFT code", "energy_above_hull_meV_per_atom": 25, "magnetic_order": "none"}, "run_times": {"this_property": ["Our DFT code, r²SCAN single point with Bader charges (7 atoms, 9×9×9 k-mesh): 16 s on 4 vCPUs (AMD EPYC)."]}}